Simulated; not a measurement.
{"formula": "LiSrPO4", "space_group": "P6_1", "property": "lattice thermal conductivity", "of": {"temperature_K": 600}, "method": {"name": "the phonons' Boltzmann equation with three-phonon, four-phonon and isotope scattering, and wave-like tunnelling between branches, on forces from r²SCAN", "program": "The DFT code, phono3py 4.13 and FourPhonon 1.3, with our own scripts for the force constants", "known_error": "In our test of r²SCAN near 300 K on 7 crystals with such strongly damped phonons, it was typically a factor of 1.4 from the measured value, and mostly too low."}, "notes": ["The crystal is taken as perfectly ordered, and any mixing of its elements on one kind of site, as in a solid solution, would usually lower the conductivity, and greatly if their masses differ widely.", "The conductivity is a mean over directions, for the perfect lattice as it is at 0 K, whether or not that survives to this temperature.", "The force constants were fitted to the forces in 48 randomly displaced supercells, with Born charges found by perturbation theory with r²SCAN.", "The strongest bonds set the cubic forces' share, which says little of a loosely held atom.", "The carriers' medians are weighted by the heat that each mode carries, and that of the free path needn't be the product of the other two. These medians follow whichever modes still carry the heat, so more scattering can raise them.", "Branches are counted from the lowest at each wavevector.", "The phonons' mesh has 147 wavevectors, and a listed mode's share of the heat is that of all its equivalent wavevectors together. The modes nearest Γ also stand for the longer waves that the mesh misses, so their shares, and those of the lowest frequencies, depend on the mesh. The four-phonon rates are sampled at random, so the lifetime and share of a mode that is scattered mostly that way can be far off.", "Tunnelling between branches is in the conductivity, and is left out of the shares of the heat and of the medians.", "An element's sites are numbered in the order in which the structure lists them.", "Wavevectors q are in the reciprocal axes of the conventional cell.", "The remaining notes are on the crystal's structure and ground state.", "The gap in r²SCAN is typically 20 to 30% too narrow, by our tests."], "caution": "Some of these results are doubtful; see the notes after them.", "structure": {"cell": {"a": 4.99, "c": 24.661}, "sites": [["Li", "6a", 0.2802, 0.6108, 0], ["Sr", "6a", 0.0013, 0.0116, 0.3905], ["P", "6a", 0.2918, 0.6801, 0.8005], ["O", "6a", 0.0269, 0.3389, 0.3055], ["O", "6a", 0.0949, 0.6003, 0.1776], ["O", "6a", 0.1032, 0.7499, 0.4742], ["O", "6a", 0.1911, 0.6155, 0.0771]], "relaxed_in": "r²SCAN", "starting_structure": "a calculated one from the Materials Cloud three-dimensional crystals database, as copied in the data set Massive Atomic Diversity"}, "values": {"conductivity_W_per_m_K": 1.2, "conductivity_by_axis_W_per_m_K": {"a": 1.1, "b": 1.1, "c": 1.3}, "isotopically_pure_conductivity_W_per_m_K": 1.2, "conductivity_in_100_nm_grains_W_per_m_K": 1.1, "conductivity_by_axis_within_one_100_nm_grain_W_per_m_K": {"a": 1.1, "b": 1.1, "c": 1.2}, "frequency_below_which_heat_is_carried_in_100_nm_grains_cm-1": {"50%": 54, "90%": 216}, "percent_of_heat_by_the_lowest_three_branches_in_100_nm_grains": 46, "lattice_thermal_diffusivity_mm2_per_s": 0.4, "isochoric_heat_capacity_MJ_per_m3_K": 2.87, "heat_carriers": {"median_free_path_nm": 9.0, "median_speed_km_per_s": 3.1, "median_lifetime_ps": 3.1, "percent_of_heat_capacity_that_carries_half_the_heat": 0.29}, "frequency_below_which_heat_is_carried_cm-1": {"50%": 45, "90%": 170}, "percent_of_heat_by_frequency_cm-1": {"0 to 50": 54, "50 to 100": 28, "100 to 150": 7, "150 to 200": 2, "200 to 250": 2, "250 to 300": 1, "300 to 350": 0, "350 to 400": 1, "400 to 450": 1, "over 450": 4}, "percent_of_heat_by_branch": {"1": 18, "2": 21, "3": 11, "4": 6, "5": 8, "6": 6, "7 to 126": 30}, "modes_that_carry_the_most_heat": [{"branch": 2, "at": "q = (1/7, 0, 1/3)", "equivalent_wavevectors": 12, "frequency_cm-1": 41, "speed_km_per_s": 3.1, "lifetime_ps": 4.6, "percent_of_heat": 10.1}, {"branch": 1, "at": "q = (1/7, 0, 1/3)", "equivalent_wavevectors": 12, "frequency_cm-1": 37, "speed_km_per_s": 3.0, "lifetime_ps": 3.9, "percent_of_heat": 8.1}, {"branch": 3, "at": "q = (0, 0, 1/3)", "equivalent_wavevectors": 2, "frequency_cm-1": 28, "speed_km_per_s": 6.1, "lifetime_ps": 14, "percent_of_heat": 6.9}, {"branch": 2, "at": "q = (1/7, 0, 0)", "equivalent_wavevectors": 6, "frequency_cm-1": 41, "speed_km_per_s": 3.2, "lifetime_ps": 4.1, "percent_of_heat": 5.7}, {"branch": 1, "at": "q = (1/7, 0, 0)", "equivalent_wavevectors": 6, "frequency_cm-1": 33, "speed_km_per_s": 3.0, "lifetime_ps": 4.2, "percent_of_heat": 4.8}, {"branch": 7, "at": "q = (1/7, 0, 0)", "equivalent_wavevectors": 6, "frequency_cm-1": 62, "speed_km_per_s": 4.1, "lifetime_ps": 2.1, "percent_of_heat": 4.6}, {"branch": 5, "at": "q = (1/7, 0, 1/3)", "equivalent_wavevectors": 12, "frequency_cm-1": 67, "speed_km_per_s": 3.4, "lifetime_ps": 1.7, "percent_of_heat": 4.4}, {"branch": 2, "at": "q = (0, 0, 1/3)", "equivalent_wavevectors": 2, "frequency_cm-1": 17, "speed_km_per_s": 3.8, "lifetime_ps": 22, "percent_of_heat": 4.3}], "heat_capacity_weighted_anharmonic_linewidth_percent_of_frequency": 6.7, "that_linewidth_without_four_phonon_scattering_percent": 4.2, "cubic_forces_at_classical_thermal_displacements_percent_of_harmonic": 21, "four_phonon_percent_of_heat_carrying_phonons_scattering": 20, "tunnelling_percent_of_conductivity": 51}, "ground_state": {"method": "r²SCAN", "program": "dft", "energy_above_hull_meV_per_atom": 13, "magnetic_order": "none"}, "notes_on_the_results": {"notes": ["The conductivity would be 16% higher without four-phonon scattering, and unchanged in the relaxation-time approximation.", "Our own correction for the longest sound waves, which phono3py's mesh samples poorly, gives 5% of the conductivity.", "The grains' walls are taken to scatter every phonon. The conductivity in grains includes 0.59 W/(m K) of tunnelling, which was calculated again with the walls' scattering added to the modes' widths. The values by axis within one grain include tunnelling.", "Tunnelling isn't calculated again for the mean values without four-phonon scattering and with one isotope of each element, but is held at 0.59 W/(m K).", "By the fitted force constants, the lowest optical mode at Γ is 47 cm⁻¹, moving the atoms mostly perpendicular to c, with 47% of its kinetic energy on Sr, 33% on O (10% on O2) and 16% on P; and the lowest mode of the waves that double the cell, at A, is 25 cm⁻¹, moving the atoms mostly perpendicular to c, with 48% of its kinetic energy on Sr, 33% on O and 16% on P. Under 40 cm⁻¹ the fit can be off by tens of cm⁻¹, and can hide a weak instability. A mode can be low because its atoms are heavy, so these shares needn't show which atom is held most loosely.", "At 600 K its phonons are strongly damped. Heat then also shifts their frequencies, which is left out, and can change the value by a third or more.", "A separate calculation of its harmonic spectrum, by frozen waves, found no imaginary mode at its own wavevectors."]}, "run_times": {"this_property": ["Drawing of randomly displaced supercells: 4 s on 4 vCPUs (Intel Xeon).", "r²SCAN single point, 52 runs: from 11 s (126 atoms, 3 k-points) to 46 s (210 atoms, 4 k-points) on 16 vCPUs, summing to 22 min.", "r²SCAN DFPT permittivity and Born charges with their ground state (42 atoms, 25 k-points, further k-points of its own for the field's response): 30 s on 16 vCPUs (AMD EPYC).", "phono3py and FourPhonon, phonon Boltzmann transport with three-phonon scattering and randomly sampled four-phonon processes, after a fit of force constants to given forces (42 atoms, 147 three-phonon q-points): 15 min on 16 vCPUs (AMD EPYC).", "Together these used 10 vCPU-hours."]}}